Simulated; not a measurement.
{"step": "TiCpCl3* → TiCpCl2* + Cl*", "covered_by": "Cl*, 12 in the cell, or 8.6 a nm²", "abbreviations": {"Cp": "cyclopentadienyl, C5H5"}, "face": "Al₃Ti(110)", "about": "Part of a network of reactions for the thermal atomic layer deposition of Al3Ti on itself. The slab was cut from the crystal at rev-vdW-DF2's lattice (a = 3.833, c = 8.610 Å), and is 8.1 Å thick, with its lowest 57% of atoms held and Al outermost. In rev-vdW-DF2 it had the lowest surface energy of 23 endings of 9 low-index faces that aren't polar, each in its smallest cell, at chemical potentials midway between those of the film's equilibria with its two neighbouring solids. In rev-vdW-DF2's tests of this slab with Cl, CO and an adatom, a finer k-mesh than the energies' moved an energy of adsorption by up to 0.03 eV (1.9%), a wider cell (where the site was the same) by 0.007 eV (0.5%), and more held layers by 0.07 eV (4.5%), where the percentages are of those energies' mean size.", "method": "Plane-wave PAW DFT in our DFT code. rev-vdW-DF2 made the structures and vibrations, from starts that learned potentials proposed, and r²SCAN+rVV10, optB88-vdW and RPBE are single points on those structures. optB88-vdW is close kin to rev-vdW-DF2, so their agreement shows little. RPBE has no dispersion, so it binds large fragments too weakly, to the slab and to each other. A star marks what is adsorbed. Energies are electronic, with no zero-point energy unless they say so. PET-MAD ran with D3 dispersion. The slab is Al66Ti18, with its lowest 48 atoms held, in a cell of 1.40 nm² by 30 Å, with a dipole correction. Its k-mesh is 2×2 shifted for structures and 3×3 shifted for energies, which are extrapolated from a Gaussian smearing of 0.2 eV. Each energy had a search for lower electronic states. rev-vdW-DF2's also tested for a magnet, and the other methods have spin only where it found one. In a bond or a structure the slab's atoms are marked (s) and the layer's (l), and z is from the slab's highest atom under the layer alone. Atoms count as bonded within 1.22 times the sum of their covalent radii plus 0.1 Å, and hollows of different stacking aren't told apart. Wavenumbers are with the slab held still, so by the reduced mass the stretch of a bond to one of its atoms is too low, by up to about half where that atom is much the lighter. The layer is held still too, so the stretch of a heavy atom's bond to one of its light atoms can be several times too low. The layer's copies are spectators, and whatever the equation names is added to them. Every structure has that same count, which stay whole on the slab but are arranged anew, and its energy is taken against the layer alone, as its own search arranged it, which needn't be the lowest way. What is added can squeeze the spectators into the rest of a small cell, which can cost more than on a wide face at this coverage. Only a metal atom that is added, bare or in a complex, may bond to spectators, and not if one of its ligands is their like. Any other bond to one counts as another species, and so as another step. Whether such a layer would form, or last at a process's temperature, isn't tested here. Each reactant and product is at its lowest found, in a cell of its own with the whole layer. But TiCpCl3* was sought by landing the free molecule, so a lower form may lie behind a barrier. A path may pass through such a form, and the values still count from the given one.", "the_layer_alone_in_rev-vdW-DF2": {"copies_by_their_bonds": {"Cl to 2 Al": 8, "Cl to 2 Al and 1 Ti": 3, "Cl to 1 Al": 1}, "it_rebuilds_the_face": "It moves atoms of the slab by up to about 1.6 Å."}, "search": "The learned potential PET-MAD began 36 scans and 80 guesses with the bonds half made, tried tops in 64 further arrangements of the spectators, and refined the lowest.", "known_errors": ["Against 15 barriers of small molecules on Ru, Rh, Ir and NiAl, derived from measurements (three are those of functionals that match molecular beams, one of them RPBE), the mean absolute error was 0.41 eV (46% of the mean size) in rev-vdW-DF2, 0.50 (55%) in r²SCAN+rVV10, 0.35 (39%) in optB88-vdW and 0.16 (18%) in RPBE. On average rev-vdW-DF2 put the 7 from the gas 0.56 eV (77%) too low, the 5 splittings on the surface 0.29 eV (31%) too low and the 3 recombinations 0.28 eV (22%) too high. In rev-vdW-DF2, 29 differences between them of over 0.2 eV (0.87 on average) were 58% off, and 86% had the right sign. So rev-vdW-DF2 missed our pass mark (0.2 eV and 25%, with differences under 50% off and 85% right in sign). RPBE met it. Trends between faces are barely tested. No measured case had a halogen, a precursor or a large ligand, or was on Mo or a silicide.", "In all 26 whole reactions that were checked against tabulated enthalpies (of metal halides, carbonyls and RuO₄), all four methods put the way from the gaseous precursor to the film too far uphill, by a mean 1.6 to 1.9 eV a molecule (47% to 57% of the mean size). Their spread doesn't show this error, and how it's shared among the steps is unknown.", "That check is of clean faces. Among spectators only two values were checked, water's binding among O on Ru and CO's barrier to burning among O on Rh (with 0.44 of a layer, against the measured 0.5), and the mean absolute error was 0.18 eV (20% of the mean size) in rev-vdW-DF2, 0.33 (37%) in r²SCAN+rVV10, 0.18 (21%) in optB88-vdW and 0.27 (30%) in RPBE. These are too few for a pass.", "A lower arrangement may exist. A fragment that is no step's reactant has seldom had such a start.", "Of 161 random states and tops on covered faces, a search twice as long from another seed found one lower by over 0.1 eV for 29 (18%), by 1.12 eV at most, and only a higher one for 25. It found one for 1 of the 2 that had none.", "In 14 random cases with no spin in the narrower cells, VASP's r²SCAN+rVV10 gave the saddles' heights over their two ends within 0.008 eV of this program's on average (1.0% of their mean size), and 0.04 eV at worst."], "outcome": "Its barrier is unknown, which doesn't show that the step is slow. At the top that was found, a spectator had reacted or been pushed off, or an atom of the slab had left its site. That may mean that the layer leaves it no room or reacts with it, or only that the search failed.", "notes": ["TiCpCl3* is bound differently on the clean face (Cl to 1 Al (×2)), so the two faces' values are of unlike states."], "doubts": ["Some of these results are doubtful; see the notes after them."], "notes_on_the_results": {"doubts": ["TiCpCl3*, with the layer, moves an atom of the slab by about 1.7 Å, so it doesn't simply lie on the face as that was cut.", "In rev-vdW-DF2 2 of 6 starts of TiCpCl3* didn't stay as they were. The lowest of those moved an atom of the surface by 2.2 Å, 0.06 eV above the given state.", "TiCpCl3* on the clean face has a moment in r²SCAN+rVV10 that differs from rev-vdW-DF2's by over 2 μB, so that energy may include the slab's own magnetism."]}, "run_times": ["a search for a fragment's layers with the learned potential PET-MAD (108 atoms): 3,457 s on 16 vCPUs (AMD EPYC).", "anneals by molecular dynamics, and relaxations with a learned potential, and not DFT (96 atoms): 129 s on one shared H100.", "relaxations with a learned potential, and not DFT (96 atoms): 2 s on one shared H100.", "rev-vdW-DF2 relaxation of a slab in our DFT code, 4 runs (96 atoms): 87 to 170 s each on 16 vCPUs (AMD EPYC).", "rev-vdW-DF2 single point on a slab in our DFT code, with a search for lower electronic states, 3 runs (96 atoms): 26 to 275 s each on 16 vCPUs (AMD EPYC).", "a search for a fragment's poses with the learned potential PET-MAD (98 atoms): 446 s on 16 vCPUs (AMD EPYC).", "a search for a step's saddles with the learned potential PET-MAD, 2 runs (98 to 110 atoms): 3,173 to 4,037 s each on 16 vCPUs (Intel Xeon).", "a search for a fragment's poses among spectators with the learned potential PET-MAD (110 atoms): 1,387 s on 16 vCPUs (Intel Xeon).", "rev-vdW-DF2 search for a saddle and its ends in our DFT code, with the learned potential PET-MAD choosing the steps (110 atoms): 1,315 s on 16 vCPUs (AMD EPYC).", "r²SCAN+rVV10 single point on a slab in our DFT code, with a search for lower electronic states (96 atoms): 427 s on 16 vCPUs (Intel Xeon).", "optB88-vdW single point on a slab in our DFT code, with a search for lower electronic states (96 atoms): 40 s on 16 vCPUs (AMD EPYC).", "RPBE single point on a slab in our DFT code, with a search for lower electronic states (96 atoms): 112 s on 16 vCPUs (Intel Xeon).", "rev-vdW-DF2 relaxation of a held top in our DFT code, with the learned potential PET-MAD choosing the steps (110 atoms): 95 s on 16 vCPUs (AMD EPYC).", "rev-vdW-DF2 single point on a slab in our DFT code, with a search for lower electronic states (110 atoms): 245 s on 32 vCPUs (Intel Xeon).", "r²SCAN+rVV10 single point on a slab in our DFT code, with a search for lower electronic states (110 atoms): 680 s on 32 vCPUs (AMD EPYC).", "optB88-vdW single point on a slab in our DFT code, with a search for lower electronic states (110 atoms): 225 s on 32 vCPUs (Intel Xeon).", "RPBE single point on a slab in our DFT code, with a search for lower electronic states (110 atoms): 240 s on 32 vCPUs (Intel Xeon).", "rev-vdW-DF2 force constants of an adsorbate by finite differences in our DFT code, 3 runs (110 atoms): 616 to 1,015 s each on 16 vCPUs (AMD EPYC, Intel Xeon)."]}